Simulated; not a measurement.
{"formula": "Ra2CuV2F12", "space_group": "P1", "property": "magnetic ordering temperature, exchange couplings and magnons", "method": {"name": "r²SCAN+U (U = 1 eV on V) fit to collinear orders' energies, with a classical Monte Carlo", "program": "The DFT code and UppASD 6.0.2", "known_error": "On oxides and fluorides with a U it was mostly too low, and came within a quarter of the measured ordering temperature for 7 of 9 in our first test but only 1 of 11 in a second, where it gave 0.1 to 2 times the measured one, and it was far too high for a ferromagnetic iodide."}, "notes": ["These values belong to the calculated collinear order, which may well not be the real one, and another order would have others.", "The couplings are from the energies of collinear orders, with the relaxed crystal held. 25 runs were made, in cells of up to 34 atoms. The k-meshes have 20 to 45 points.", "The Curie–Weiss temperature is much rougher than an ordering temperature, and can have the wrong sign where couplings compete.", "With a U the couplings and magnons may still be too strong. Classical spins order too low, which can hide that in the temperature.", "An element's sites are numbered as they come in the structure.", "The values leave out spin–orbit coupling.", "The remaining notes are on the crystal's structure and ground state.", "Nearly all the compounds of Ra from which the hull is built are copies of like elements' compounds, so a missing competing phase is likelier than usual.", "r²SCAN+U can choose the wrong magnetic order, or give one to a crystal that really has none."], "caution": "Some of these results are doubtful; see the notes after them.", "values": {"neel_temperature_K": null}, "structure": {"cell": {"a": 5.369, "b": 7.092, "c": 7.546, "alpha": 64.74, "beta": 70.57, "gamma": 72.73}, "sites": [["Ra", "1a", 0, 0, 0], ["Ra", "1a", 0.4161, 0.5859, 0.5344], ["Cu", "1a", 0.6506, 0.0189, 0.5985], ["V", "1a", 0.2041, 0.295, 0.2708], ["V", "1a", 0.7512, 0.5731, 0.9334], ["F", "1a", 0.0915, 0.409, 0.0063], ["F", "1a", 0.1712, 0.5745, 0.2616], ["F", "1a", 0.2554, 0.0206, 0.2667], ["F", "1a", 0.3052, 0.182, 0.5314], ["F", "1a", 0.4391, 0.7263, 0.8357], ["F", "1a", 0.5387, 0.1315, 0.8035], ["F", "1a", 0.5795, 0.3181, 0.1189], ["F", "1a", 0.6775, 0.697, 0.1262], ["F", "1a", 0.738, 0.8871, 0.4131], ["F", "1a", 0.8405, 0.2919, 0.4104], ["F", "1a", 0.8725, 0.4458, 0.7356], ["F", "1a", 0.9397, 0.8132, 0.7348]], "relaxed_in": "r²SCAN+U (U = 1 eV on V)", "starting_structure": "a guess, made by putting other elements into another crystal's structure, with its cell estimated from like compounds, by learned potentials and a fit to DFT's volumes"}, "ground_state": {"method": "r²SCAN+U", "program": "dft", "energy_above_hull_meV_per_atom": 0, "magnetic_order": "antiferromagnetic"}, "notes_on_the_results": {"notes": ["This fit gave KCuF₃ five times its measured temperature, so with spins on Cu none of the figures below is given as a value.", "They are fitted to E = −Σ J e·e over pairs of unit vectors, so a positive J favours parallel spins. There are 8 couplings, out to 5.7 Å, which take in those of longer bonds. Of the couplings, 1 is too small to tell from none, and taken as none. The fit has no separate term for 2 bonds within that reach, the shortest at 5.37 Å, so their couplings are either missing or taken in by others. The fit misses the energies by 0.10 meV per spin, where those energies span 15 meV per spin. The spins are Cu 1.0, V1 2.0 and V2 2.0 μB, by the orders' net moments.", "The chief couplings in meV, each with the first atom's number of such neighbours and how their spins lie: Cu–V2 −9.6 (1 at 3.12 Å, opposed), −0.17 (1 at 4.85 Å, parallel); Cu–V1 −10.1 (1 at 3.57 Å, opposed), −0.6 (1 at 3.64 Å, opposed); V1–V2 −1.1 (1 at 3.64 Å, opposed), −0.7 (1 at 3.64 Å, opposed), −0.21 (1 at 5.68 Å, parallel).", "All of one atom's couplings add up to: Cu +20.1, V1 +12.3, V2 +11.0 meV. In such a sum each counts as positive where it favours this order. In the model, parallel spins lie 15 meV per spin above this order, with the structure held.", "Cooled in UppASD, the model ends in another collinear order, 0.14 meV per spin below this order. That gain is 1.9% of the cooled state's energy. In that state the V1–V2 pairs at 5.68 Å that are parallel in this order have a mean cosine of −1.00. The gain is under twice what the fit misses its own energies by, so it doesn't show which state is really lower.", "In a classical Monte Carlo (UppASD) the cooled state orders at 11 K, against 59 K in mean field. That state isn't the collinear order that was calculated. In one direction its order has next to no stiffness, since its layers or chains are hardly coupled or since couplings cancel, and a lone layer or chain of such spins never quite orders. So the Monte Carlo's figure is only an estimate: the temperature at which the order spreads across the finite sample that was simulated, or across one of its layers. Whether and where the real crystal orders would depend on its anisotropy and on quantum fluctuations, which are left out. The Curie–Weiss temperature is −42 K for these classical spins.", "With the same couplings, quantum spins that all had one S would have mean-field and Curie–Weiss temperatures (S + 1)/S times as large as these classical ones. But the model's moments differ in size, and if the real spins do too, no such factor holds.", "The remaining notes are on the crystal's structure and ground state.", "The crystal has moments on Cu, which has no U, and in our tests on such compounds the gap in r²SCAN+U was typically a third of HSE06's."]}, "run_times": {"this_property": ["r²SCAN+U single point, 25 runs (spin-polarised): from 51 s (34 atoms, 24 k-points) to 4.8 min (34 atoms, 36 k-points) on 16 vCPUs, summing to 51 min.", "UppASD, classical Heisenberg Monte Carlo temperature scan with the model's ground state (6 spins and 14 couplings per cell, supercells of some thousands of spins): 31 s on 16 vCPUs (AMD EPYC).", "Together these used 14 vCPU-hours."]}}